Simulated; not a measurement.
{"formula": "Ba4GaSn", "space_group": "P-1", "property": "Bader charges", "method": {"name": "r²SCAN, with Bader's analysis of the density", "program": "our DFT code", "known_error": "In our tests on over 100 crystals, our DFT code's and VASP's mean charges of an element differed by 0.01 e in the median, and by about 0.3 e at most, in perchlorates, where our DFT code's match a calculation with all the electrons."}, "notes": ["Sites are numbered by element in the order of the structure's list, and are given only where an element's atoms differ by 0.05 e or more.", "A Bader charge is not an oxidation state: in a salt it's usually smaller, and in an alloy it also counts how the atoms share the space.", "Our own script averages the atoms' charges, and gives any maximum of the density on a bond between two like atoms of a non-metal or metalloid to those atoms.", "The values leave out spin–orbit coupling."], "caution": "Some of these results are doubtful; see the notes after them.", "structure": {"cell": {"a": 7.418, "b": 9.974, "c": 31.131, "alpha": 87.49, "beta": 88.73, "gamma": 70.74}, "sites": [["Ba", "2i", 0.1029, 0.0964, 0.3627], ["Ba", "2i", 0.1059, 0.095, 0.862], ["Ba", "2i", 0.1474, 0.4603, 0.6807], ["Ba", "2i", 0.1478, 0.456, 0.1797], ["Ba", "2i", 0.1652, 0.4441, 0.5534], ["Ba", "2i", 0.1717, 0.4453, 0.0517], ["Ba", "2i", 0.2323, 0.8081, 0.9768], ["Ba", "2i", 0.2355, 0.8054, 0.4777], ["Ba", "2i", 0.2647, 0.6916, 0.2719], ["Ba", "2i", 0.2667, 0.6943, 0.7732], ["Ba", "2i", 0.3309, 0.0536, 0.1976], ["Ba", "2i", 0.3318, 0.0571, 0.6971], ["Ba", "2i", 0.3517, 0.0421, 0.0696], ["Ba", "2i", 0.3528, 0.0415, 0.5696], ["Ba", "2i", 0.3937, 0.4054, 0.8878], ["Ba", "2i", 0.3974, 0.4023, 0.3871], ["Ga", "2i", 0.0735, 0.7525, 0.8754], ["Ga", "2i", 0.0762, 0.7513, 0.3748], ["Ga", "2i", 0.4236, 0.7474, 0.375], ["Ga", "2i", 0.4261, 0.7479, 0.8747], ["Sn", "2i", 0.201, 0.206, 0.9675], ["Sn", "2i", 0.2025, 0.2067, 0.4679], ["Sn", "2i", 0.297, 0.2944, 0.782], ["Sn", "2i", 0.298, 0.2921, 0.2824]], "relaxed_in": "r²SCAN", "starting_structure": "a calculated one from the Alexandria database"}, "values": {"mean_charges_e": null}, "ground_state": {"method": "r²SCAN", "program": "our DFT code", "energy_above_hull_meV_per_atom": 54, "magnetic_order": "ferromagnetic"}, "notes_on_the_results": {"notes": ["A run for this analysis departs from the ground state's: a moment differs by 0.22 μB. So one of the two isn't converged, or they are in different states. For that reason its figures, which follow, don't count as the crystal's values.", "Bader charges, in e, as each element's mean: Ba +0.94, Ga −1.55 and Sn −2.22.", "Where an element's atoms differ, their charges by site are: Ba1 +0.94, Ba2 +0.91, Ba3 +0.93, Ba4 +0.93, Ba5 +0.90, Ba6 +0.87, Ba7 +1.02, Ba8 +1.02, Ba9 +1.02, Ba10 +1.01, Ba11 +0.88, Ba12 +0.90, Ba13 +0.94, Ba14 +0.93, Ba15 +0.93 and Ba16 +0.91.", "The atoms' regions have mean volumes, in Å³, of: Ba 40.4, Ga 44.0 and Sn 66.1.", "The remaining notes are on the crystal's structure and ground state.", "The crystal's relaxation began in space group C2/c with 12 atoms in the primitive cell, and didn't keep that symmetry.", "DFT often gives a metal weak moments that the real one lacks, so this one's may not be real."]}, "run_times": {"this_property": ["Our DFT code, r²SCAN single point with Bader charges (48 atoms, 64 k-points, spin-polarised): 35 min on 32 vCPUs (AMD EPYC)."]}}